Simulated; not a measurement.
{"formula": "Sc3Al4", "space_group": "Immm", "property": "electric field gradients and quadrupole couplings", "method": {"name": "r²SCAN", "program": "dft", "known_error": "In our tests on 74 crystals, none a known magnet or with a U, 83 quadrupole couplings lay typically 10% from the measured ones, but small ones can be far off, and in four salts with nearly degenerate d orbitals Fe's Mössbauer splittings were mostly 1.6 to 3 times too large."}, "notes": ["The gradients are for atoms at rest. Vzz is the tensor's principal value of largest size. A coupling is the size of eQVzz/h, for the isotope's tabulated quadrupole moment Q (Stone, IAEA, INDC(NDS)-0833, 2021). A site's number counts its element's sites in the structure's order.", "The gradients are those of the magnetic state, whose order, uneven filling of the orbitals or slight distortion can give a site a gradient or an asymmetry that the structure's symmetry forbids. Where it makes a site's atoms differ, the largest is given. An NQR line leaves out the hyperfine field of that order, which would split it."], "caution": "Some of these results are doubtful; see the notes after them.", "structure": {"cell": {"a": 3.259, "b": 4.387, "c": 18.89}, "sites": [["Sc", "2a", 0, 0, 0], ["Sc", "4j", 0.5, 0, 0.3009], ["Al", "4i", 0, 0, 0.4323], ["Al", "4j", 0.5, 0, 0.1424]], "relaxed_in": "r²SCAN", "starting_structure": "a guess, made by putting other elements into a known structure and scaling its cell"}, "values": {"sites": {"Sc1": {"Vzz_1e21_V_per_m2": -3.09, "asymmetry": 0.02, "isotope": "45Sc", "quadrupole_coupling_size_MHz": 16.4, "highest_NQR_line_MHz": 3.52}, "Sc2": {"Vzz_1e21_V_per_m2": -2.2, "asymmetry": 0.48, "isotope": "45Sc", "quadrupole_coupling_size_MHz": 11.7, "highest_NQR_line_MHz": 2.45}, "Al1": {"Vzz_1e21_V_per_m2": 2.03, "asymmetry": 0.24, "Vzz_axis": "along a", "isotope": "27Al", "quadrupole_coupling_size_MHz": 7.19, "highest_NQR_line_MHz": 2.13}, "Al2": {"Vzz_1e21_V_per_m2": 2.3, "asymmetry": 0.17, "Vzz_axis": "along a", "isotope": "27Al", "quadrupole_coupling_size_MHz": 8.15, "highest_NQR_line_MHz": 2.43}}}, "ground_state": {"method": "r²SCAN", "program": "dft", "energy_above_hull_meV_per_atom": 35, "magnetic_order": "ferromagnetic", "kind_of_order_is_decided_in_this_method": false}, "notes_on_the_results": {"notes": ["By Löwdin's projections, Al1's p orbital along the axis of Vzz holds 0.78 electrons, and the two across it 0.83 each on average; Al2's p orbital along the axis of Vzz holds 0.77 electrons, and the two across it 0.88 each on average. These counts move charge from anions to cations, so they compare only between sites with like neighbours, and to about 0.03 electron. In our tests an imbalance of under 0.2 electron followed the gradient poorly.", "At Sc1 and Sc2, a coarser mesh of k-points may change the gradient by up to a quarter, or by 0.04 × 10²¹ V/m² where it is small.", "The remaining notes are on the crystal's structure and ground state.", "The magnetic order is undecided, since the lowest states are too close to rank with confidence. DFT often gives a metal weak moments that the real one lacks, so this one's may not be real."]}, "run_times": {"this_property": ["r²SCAN single point with electric field gradients, 2 runs (7 atoms, spin-polarised): 31 s (1,620 k-points) and 49 s (3,125 k-points) on 16 vCPUs (AMD EPYC).", "r²SCAN single point (7 atoms, 720 k-points, spin-polarised): 21 s on 16 vCPUs (AMD EPYC).", "Together these used 27 vCPU-minutes."]}}